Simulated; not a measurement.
{"formula": "Cr2Rh3Ir3", "space_group": "Pmmm", "property": "relaxed structure and formation energy", "method": {"name": "r²SCAN", "program": "dft", "known_error": "On magnetic metals in our tests, it missed measured formation enthalpies by 0.08 eV per atom and volumes by 2% on average. Its competing phases and elements may have used any of our builds. Put on one zero, their energies agreed within 0.13 meV per atom in nine of ten, but about one magnetic run in fifty ended in another state."}, "notes": ["A learned potential took the relaxation's first steps, and DFT finished it. No distortion of lower symmetry was looked for, except any that an order of spins or orbitals brings, so the crystal may be unstable against one.", "The values with spin–orbit coupling rest on a further run, with no atom moved and the spins started along c. All the others leave it out.", "The hull is built from a list of measured and predicted phases of these elements, in the same method. Most of those were relaxed by a learned potential and then loosely by DFT, which in a few left the potential's cell as it was.", "In our tests the cohesive energies of 22 transition metals missed by 0.4 eV per atom on average, and a compound carries its elements' errors in proportion.", "The states at the Fermi level are averaged over about 0.1 eV.", "A label such as Rh1 counts that element's sites, in the structure's order.", "The formation energy is relative to antiferromagnetic bcc Cr, fcc Rh and fcc Ir.", "r²SCAN puts the magnetic metals Cr, Fe and Co too low in energy beside many of their compounds, so one that has been made can seem unstable, most of all where that element is among its competing phases. In our tests, the formation energies of CoSb, Co₂P, Zr₂Co, HfCo₂, FeGe, FeSi and Cr₃Si lay about 0.1 to 0.2 eV per atom above measured ones, but those of Pt's alloys with Cr or Fe (CrPt₃, FePt, FePt₃ and Fe₃Pt) lay about as far below.", "r²SCAN can give a metal moments that are too large, or that the real one lacks, and can choose the wrong order."], "structure": {"cell": {"a": 3.791, "b": 3.803, "c": 7.567}, "sites": [["Cr", "2q", 0, 0, 0.2502], ["Rh", "1e", 0, 0.5, 0], ["Rh", "2t", 0.5, 0.5, 0.2497], ["Ir", "1b", 0.5, 0, 0], ["Ir", "1d", 0.5, 0, 0.5], ["Ir", "1g", 0, 0.5, 0.5]], "relaxed_in": "r²SCAN", "before_relaxation": {"source": "a calculated one from the Alexandria database", "space_group": "Pmmm", "cell": {"a": 3.809, "b": 3.823, "c": 7.608}, "sites": [["Cr", "2q", 0, 0, 0.2504], ["Rh", "1e", 0, 0.5, 0], ["Rh", "2t", 0.5, 0.5, 0.2499], ["Ir", "1b", 0.5, 0, 0], ["Ir", "1d", 0.5, 0, 0.5], ["Ir", "1g", 0, 0.5, 0.5]]}}, "values": {"formation_energy_eV_per_atom": -0.2, "energy_above_hull_meV_per_atom": 2, "cohesive_energy_eV_per_atom": 5.78, "band_gap_eV": 0.0, "states_at_fermi_level_per_eV_per_atom": 0.86, "unenhanced_sommerfeld_coefficient_mJ_per_K2_per_mol_of_atoms": 2.03, "density_g_per_cm3": 15.06, "volume_Å3_per_atom": 13.64, "magnetic_order": "ferromagnetic", "kind_of_order_is_decided_in_this_method": true, "net_moment_μB_per_formula_unit": 2.85, "formation_energy_with_spin_orbit_eV_per_atom": -0.205, "band_gap_with_spin_orbit_eV": 0.0, "states_at_fermi_level_with_spin_orbit_per_eV_per_atom": 0.88, "dimensions_of_bonding": 3, "is_polar": false, "nearest_neighbours_Å": {"Cr–Ir": 2.68, "Rh–Ir": 2.68, "Rh–Rh": 2.68}, "neighbours": {"Cr": "6 Ir at 2.68 Å and 6 Rh at 2.68 Å [cuboctahedron]", "Rh1": "4 Rh at 2.68 Å, 4 Cr at 2.68 Å and 4 Ir at 2.68 Å [cuboctahedron]", "Rh2": "2 Rh at 2.68 Å, 6 Ir at 2.68 Å and 4 Cr at 2.68 Å [cuboctahedron]", "Ir1": "4 Cr at 2.68 Å and 8 Rh at 2.68 Å [cuboctahedron]", "Ir2": "4 Cr at 2.68 Å, 4 Rh at 2.68 Å and 4 Ir at 2.68 Å [cuboctahedron]", "Ir3": "4 Rh at 2.68 Å, 4 Cr at 2.68 Å and 4 Ir at 2.68 Å [cuboctahedron]"}, "shortest_distances_of_other_pairs_Å": {"Cr–Cr": 3.78}, "lowest_mixture_of_other_formulas": [{"formula": "CrIr3", "space_group": "Pm-3m", "share_of_atoms": 0.5, "formation_energy_eV_per_atom": -0.249, "structure_is_from": "the Materials Project"}, {"formula": "CrRh3", "space_group": "Pm-3m", "share_of_atoms": 0.5, "formation_energy_eV_per_atom": -0.155, "structure_is_from": "the Materials Project"}], "energy_above_that_mixture_meV_per_atom": 2}, "notes_on_the_results": {"notes": ["Another structure of this formula, one from our own calculations in space group Amm2, lies 24 meV per atom above the crystal."]}, "run_times": {"relaxation_and_ground_state": ["The learned potential PET-OMat, first guess at the structure, which DFT may not use (8 atoms): 15 s on 4 vCPUs (AMD EPYC).", "r²SCAN single point, 2 runs (8 atoms, spin-polarised): 36 s (72 k-points) and 82 s (450 k-points, light settings) on 4 vCPUs (Intel Xeon).", "r²SCAN single point, 2 runs (16 atoms, 392 k-points, spin-polarised): 1.8 to 5.6 min each on 16 vCPUs.", "r²SCAN relaxation, 4 runs (spin-polarised): from 11 s (8 atoms, 392 k-points, 5 steps) to 84 s (16 atoms, 400 k-points, 4 steps) on 16 vCPUs, summing to 2.4 min.", "r²SCAN single point, 7 runs (8 atoms, light settings): from 16 s (450 k-points) to 44 s (450 k-points, spin-polarised) on 4 vCPUs (Intel Xeon), summing to 3.6 min.", "r²SCAN single point, 17 runs (spin-polarised): from 9 s (16 atoms, 224 k-points, light settings) to 24 s (8 atoms, 800 k-points) on 16 vCPUs, summing to 4.2 min.", "r²SCAN relaxation (16 atoms, 192 k-points, spin-polarised, 4 steps): 5.3 min on 16 vCPUs (Intel Xeon).", "r²SCAN single point with band energies (8 atoms, 800 k-points, bands at 304 k-points, spin-polarised): 33 s on 16 vCPUs (Intel Xeon).", "r²SCAN single point with density of states (8 atoms, 160 k-points, 1,280-point k-mesh for the density of states, spin-polarised): 23 s on 16 vCPUs (Intel Xeon).", "r²SCAN+SOC single point with density of states (8 atoms, 160 k-points, 1,280-point k-mesh for the density of states): 23 s on 16 vCPUs (AMD EPYC).", "Together these used 5.9 vCPU-hours."]}}